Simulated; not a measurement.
{"formula": "Rb3NdHo2Te6", "space_group": "C2/m", "property": "band gap", "method": {"name": "HSE06, without phonons or spin–orbit coupling", "program": "our DFT code", "known_error": "In our tests on six semiconductors with 4f electrons in the core, HSE06's gap was narrower than the measured one, mostly an edge of absorption, by 0.35 eV on average and by up to 0.6."}, "notes": ["Spin–orbit coupling, which is left out, may narrow this gap.", "In our tests on 257 tellurides, it took 0.2 eV off the gap in the median, and up to 0.6.", "HSE06's band edges were sought on its k-mesh, at points where the ground state's bands lie at or near their edges, and where its own levels pointed to a narrower gap. So a place that symmetry doesn't fix is usually taken from those bands, and is only rough.", "Real 4f levels can lie within the gap, and absorb light below it.", "The gap with spin–orbit coupling isn't calculated, since our PAW files with 4f electrons in the core are only scalar-relativistic.", "Coordinates of k are in the reciprocal axes of the conventional cell.", "The remaining notes are on the crystal's structure and ground state.", "Nd and Ho are calculated as trivalent, with their 4f electrons held in the core, so those moments and levels are left out. Their PAW files are pslibrary's, regenerated with an added f projector that was set by agreement with VASP."], "structure": {"cell": {"a": 7.811, "b": 13.529, "c": 8.831, "beta": 107.16}, "sites": [["Rb", "2a", 0, 0, 0], ["Rb", "4g", 0, 0.3363, 0], ["Nd", "2d", 0, 0.5, 0.5], ["Ho", "4h", 0, 0.1671, 0.5], ["Te", "4i", 0.2252, 0, 0.7022], ["Te", "8j", 0.239, 0.329, 0.7035]], "relaxed_in": "r²SCAN+rVV10", "starting_structure": "a calculated one from the Alexandria database"}, "values": {"band_gap_eV": 1.93, "gap_type": "indirect", "valence_top_at": "Γ", "conduction_bottom_at": "zone-boundary point k = (0, 1, 0)", "least_direct_gap_eV": 2.57, "least_direct_gap_at": "near k = (0, 0.89, 0)", "band_gap_with_spin_orbit_eV": null}, "ground_state": {"method": "r²SCAN+rVV10", "program": "our DFT code", "energy_above_hull_meV_per_atom": 3, "band_gap_eV": 1.57, "magnetic_order_without_4f_moments": "none"}, "run_times": {"this_property": ["Our DFT code, HSE06 single point with band energies (12 atoms, 3×3×3 k-mesh, bands at 9 k-points): 5.9 min on 16 vCPUs (Intel Xeon)."]}}